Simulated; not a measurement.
{"material": "amorphous B₂O₃ on Si", "family": "amorphous insulators on silicon, germanium and other cubic channels", "design": {"channel": "Si", "host": "B", "guest": null, "share": 0.1, "nitrogen": 0}, "what": "one periodic stack of amorphous B₂O₃ and Si(001), with two interfaces", "formula": "B58O103Si88", "method": "A stack is periodic, with two abrupt interfaces on Si(001), and has no native oxide, interlayer, hydrogen or fixed charge. The insulator has just enough extra anions to take the electrons of the faces' cut bonds. The insulator was melted and quenched between the faces by the learned potential PET-MAD, with every mass set to 25 u, under restraints that keep the channel whole, its back bonds free of anions, the anions apart and the film unpolarised. Then r²SCAN relaxed it for up to about eight steps at one k-point, with the channel's inner planes held, and lined up the two sides by the potentials at their atoms. The insulator's edges are medians over 6 cells of the glass alone, which PET-MAD quenched and r²SCAN relaxed. They are from PBE0 with 1/ε∞ of exact exchange, in one snapshot of PET-MAD's zero-point and 300 K vibrations. The channel's edges are HSE06's at r²SCAN's lattice, with the valence edge raised as spin–orbit coupling raises r²SCAN's. The code is our DFT code, but for the channel's lattice and spin–orbit shift and the glass's ε∞, which are VASP's.", "check_against_measurements": {"summary": "This method failed its check, against internal photoemission from one group on 12 channels and photoemission from seven groups on silicon. Between channels, a change in the insulator's conduction edge over the channel's valence edge was 0.68 eV off (root mean square), where 0.5 was allowed and predicting no change gives 0.70. A change of insulator was 0.69 eV off for electrons, against 0.64, and 0.87 for holes, against 0.92. Without silica, both were about twice as far off as predicting no change. Against internal photoemission, the conduction edges of insulators other than silica lay 0.5 eV too low on silicon, on average, and 0.5 eV too high on germanium. Barriers for holes were 0.7 eV too high on average, and Al₂O₃'s and HfO₂'s on silicon 0.9 to 2.3 eV too high. Nine of the alloy channels weren't compared, SiGe among them. The channel's gap, which the barrier for electrons subtracts, is unchecked, as are the density, the permittivity and the bonds.", "properties": {}}, "caveats": ["The potential feels no long-range field, and it sets where the ions near the interface end up, and so the interface's dipole. Melting eight pairs again in r²SCAN moved their mean barriers by up to 0.7 eV, and the standard errors leave that out.", "A stack has a gap if r²SCAN gives it over 0.3 eV at its one k-point. The others are averaged in, and the mean is unsound if they are the majority.", "By our own rule, a cell is partly crystallised if its cations' strongest Bragg peak is over half a perfect crystal's. Glassy ones have 0.15 to 0.4 of it, and some lie between.", "The hybrid's gaps of these glasses can miss those of real films by about 2 eV either way. Silica's is 9.9 eV against a measured 8.9 (Afanas'ev and Stesmans, 2000)."], "this_stack": {"electron_barrier_ev": 4.039, "hole_barrier_ev": 5.228, "r2scan_gap_at_one_k_point_ev": 1.231}, "mean_of_all_stacks": {"electron_barrier_ev": 3.426, "hole_barrier_ev": 5.84, "percent_with_a_gap": 100.0}, "partly_crystallised": false, "strongest_bragg_peak_of_the_cations": 0.12, "mean_atom_of_the_channel_faces": {"bonds_to_insulator_anions": 2.0, "bonds_to_insulator_cations": 0.0, "bonds_along_the_face": 0.0, "share_with_under_four_bonds": 0.0}, "largest_force_left_ev_angstrom": 0.056, "quench_ps": 13.8, "structure_from_learned_potential": {"lattice_angstrom": [[10.88, 0.0, 0.0], [0.0, 10.88, 0.0], [0.0, 0.0, 34.132]], "sites_fractional": [["Si", 0.0234, 0.0145, 0.3946], ["Si", 0.2302, 0.2207, 0.4009], ["Si", 0.9715, 0.4587, 0.4005], ["Si", 0.2664, 0.7811, 0.3998], ["Si", 0.4826, 0.9766, 0.3986], ["Si", 0.7584, 0.2607, 0.3934], ["Si", 0.5188, 0.5117, 0.3945], ["Si", 0.7235, 0.7227, 0.3999], ["Si", 0.1244, 0.367, 0.361], ["Si", 0.376, 0.1225, 0.3602], ["Si", 0.1303, 0.8761, 0.3557], ["Si", 0.3688, 0.6262, 0.3611], ["Si", 0.6241, 0.3737, 0.3547], ["Si", 0.8753, 0.1207, 0.3574], ["Si", 0.6243, 0.8691, 0.3594], ["Si", 0.878, 0.6207, 0.3629], ["Si", 0.0005, 0.2483, 0.3186], ["Si", 0.2535, 0.0028, 0.3177], ["Si", 0.9987, 0.7465, 0.3203], ["Si", 0.2465, 0.4984, 0.3209], ["Si", 0.4963, 0.247, 0.3186], ["Si", 0.7478, 0.9959, 0.3193], ["Si", 0.4962, 0.7472, 0.3193], ["Si", 0.7537, 0.5032, 0.3187], ["Si", 0.125, 0.125, 0.2789], ["Si", 0.375, 0.375, 0.2789], ["Si", 0.125, 0.625, 0.2789], ["Si", 0.375, 0.875, 0.2789], ["Si", 0.625, 0.125, 0.2789], ["Si", 0.875, 0.375, 0.2789], ["Si", 0.625, 0.625, 0.2789], ["Si", 0.875, 0.875, 0.2789], ["Si", 0.0, 0.0, 0.2391], ["Si", 0.25, 0.25, 0.2391], ["Si", 0.0, 0.5, 0.2391], ["Si", 0.25, 0.75, 0.2391], ["Si", 0.5, 0.0, 0.2391], ["Si", 0.75, 0.25, 0.2391], ["Si", 0.5, 0.5, 0.2391], ["Si", 0.75, 0.75, 0.2391], ["Si", 0.125, 0.375, 0.1992], ["Si", 0.375, 0.125, 0.1992], ["Si", 0.125, 0.875, 0.1992], ["Si", 0.375, 0.625, 0.1992], ["Si", 0.625, 0.375, 0.1992], ["Si", 0.875, 0.125, 0.1992], ["Si", 0.625, 0.875, 0.1992], ["Si", 0.875, 0.625, 0.1992], ["Si", 0.0, 0.25, 0.1594], ["Si", 0.25, 0.0, 0.1594], ["Si", 0.0, 0.75, 0.1594], ["Si", 0.25, 0.5, 0.1594], ["Si", 0.5, 0.25, 0.1594], ["Si", 0.75, 0.0, 0.1594], ["Si", 0.5, 0.75, 0.1594], ["Si", 0.75, 0.5, 0.1594], ["Si", 0.125, 0.125, 0.1195], ["Si", 0.375, 0.375, 0.1195], ["Si", 0.125, 0.625, 0.1195], ["Si", 0.375, 0.875, 0.1195], ["Si", 0.625, 0.125, 0.1195], ["Si", 0.875, 0.375, 0.1195], ["Si", 0.625, 0.625, 0.1195], ["Si", 0.875, 0.875, 0.1195], ["Si", 0.0041, 0.9957, 0.0782], ["Si", 0.2547, 0.2449, 0.0809], ["Si", 0.9941, 0.5051, 0.0822], ["Si", 0.2527, 0.7461, 0.0782], ["Si", 0.5051, 0.9947, 0.0805], ["Si", 0.7531, 0.248, 0.0794], ["Si", 0.5032, 0.496, 0.0785], ["Si", 0.7525, 0.7486, 0.0786], ["Si", 0.1253, 0.3786, 0.0482], ["Si", 0.3744, 0.1131, 0.0417], ["Si", 0.1257, 0.8688, 0.0368], ["Si", 0.381, 0.6186, 0.0376], ["Si", 0.6247, 0.3674, 0.0383], ["Si", 0.8845, 0.1265, 0.0393], ["Si", 0.6345, 0.8771, 0.0387], ["Si", 0.8737, 0.6214, 0.0383], ["Si", 0.9981, 0.2777, 0.0049], ["Si", 0.2772, 0.9705, 0.9995], ["Si", 0.023, 0.7178, 0.9988], ["Si", 0.2244, 0.5068, 0.0048], ["Si", 0.5163, 0.2137, 0.003], ["Si", 0.7397, 0.0272, 0.9997], ["Si", 0.4905, 0.768, 0.0013], ["Si", 0.7755, 0.468, 0.0003], ["O", 0.7369, 0.502, 0.9551], ["B", 0.6575, 0.4371, 0.9314], ["O", 0.8543, 0.8212, 0.5995], ["O", 0.4209, 0.2607, 0.6712], ["O", 0.8931, 0.4104, 0.5932], ["B", 0.0198, 0.9537, 0.4707], ["O", 0.2844, 0.374, 0.5628], ["B", 0.8234, 0.7274, 0.6245], ["B", 0.4067, 0.4659, 0.7827], ["B", 0.755, 0.7059, 0.4787], ["O", 0.7602, 0.7467, 0.9476], ["O", 0.2757, 0.0901, 0.8918], ["B", 0.7784, 0.3966, 0.8686], ["O", 0.4, 0.6356, 0.69], ["O", 0.2747, 0.4522, 0.8592], ["O", 0.7384, 0.6745, 0.7331], ["B", 0.0029, 0.1171, 0.6728], ["O", 0.6271, 0.1212, 0.9891], ["B", 0.4531, 0.5073, 0.4687], ["B", 0.4215, 0.6235, 0.729], ["B", 0.2823, 0.2384, 0.4824], ["B", 0.066, 0.172, 0.4868], ["O", 0.2554, 0.8285, 0.8465], ["B", 0.2403, 0.5819, 0.6169], ["O", 0.0812, 0.2596, 0.9651], ["O", 0.4604, 0.7905, 0.8674], ["O", 0.0813, 0.7252, 0.8701], ["O", 0.4366, 0.5792, 0.8813], ["B", 0.7145, 0.7939, 0.74], ["O", 0.6227, 0.6816, 0.8972], ["B", 0.9014, 0.2248, 0.6974], ["B", 0.9623, 0.8816, 0.5932], ["O", 0.8084, 0.9893, 0.959], ["O", 0.1289, 0.8124, 0.7089], ["B", 0.7179, 0.3569, 0.7127], ["O", 0.4654, 0.4463, 0.4342], ["O", 0.1915, 0.7498, 0.4398], ["O", 0.3303, 0.2019, 0.835], ["O", 0.8544, 0.6055, 0.6205], ["O", 0.0719, 0.0348, 0.6538], ["O", 0.5071, 0.4585, 0.6708], ["B", 0.9861, 0.0029, 0.8693], ["B", 0.4566, 0.3314, 0.9364], ["O", 0.0674, 0.8157, 0.6001], ["B", 0.7001, 0.8564, 0.6703], ["O", 0.0011, 0.065, 0.4882], ["B", 0.1308, 0.8285, 0.8549], ["B", 0.6192, 0.917, 0.7907], ["B", 0.1733, 0.3997, 0.5796], ["O", 0.4279, 0.2171, 0.5735], ["O", 0.7557, 0.7708, 0.444], ["O", 0.9734, 0.7511, 0.9553], ["B", 0.883, 0.554, 0.5161], ["O", 0.6201, 0.6155, 0.4077], ["O", 0.6889, 0.8744, 0.7101], ["O", 0.951, 0.6014, 0.8334], ["O", 0.8506, 0.5864, 0.5526], ["O", 0.7811, 0.0367, 0.5467], ["O", 0.5841, 0.1324, 0.5341], ["O", 0.8863, 0.3698, 0.9928], ["B", 0.18, 0.8144, 0.6169], ["B", 0.6449, 0.0961, 0.4506], ["B", 0.3386, 0.6586, 0.5027], ["O", 0.2706, 0.1136, 0.6611], ["O", 0.8854, 0.6689, 0.8963], ["O", 0.6891, 0.3874, 0.8968], ["B", 0.891, 0.1972, 0.8797], ["B", 0.9569, 0.3103, 0.5801], ["O", 0.5571, 0.5405, 0.4891], ["B", 0.7584, 0.5605, 0.7479], ["O", 0.2389, 0.0254, 0.9567], ["O", 0.7668, 0.4844, 0.8409], ["O", 0.8383, 0.5436, 0.7782], ["B", 0.5182, 0.3363, 0.6784], ["O", 0.8941, 0.2071, 0.5693], ["O", 0.6953, 0.4669, 0.7302], ["O", 0.3261, 0.8945, 0.738], ["O", 0.8563, 0.364, 0.4089], ["O", 0.1304, 0.6153, 0.9909], ["B", 0.9978, 0.4022, 0.4761], ["O", 0.5794, 0.0853, 0.6014], ["B", 0.5066, 0.6832, 0.8814], ["B", 0.8516, 0.5421, 0.8174], ["O", 0.0124, 0.1719, 0.7099], ["B", 0.3452, 0.8351, 0.874], ["O", 0.8474, 0.6239, 0.4845], ["O", 0.3838, 0.8684, 0.9914], ["O", 0.3959, 0.3354, 0.902], ["O", 0.5486, 0.7184, 0.9605], ["O", 0.4368, 0.2399, 0.9628], ["O", 0.9279, 0.9572, 0.9025], ["O", 0.4672, 0.0515, 0.8607], ["B", 0.3596, 0.2855, 0.5481], ["O", 0.833, 0.3068, 0.7167], ["O", 0.4582, 0.7223, 0.7513], ["O", 0.8711, 0.3124, 0.8659], ["O", 0.4066, 0.51, 0.7455], ["O", 0.4459, 0.7056, 0.5179], ["O", 0.4799, 0.0498, 0.663], ["O", 0.1764, 0.3312, 0.9076], ["B", 0.2812, 0.3723, 0.8895], ["B", 0.3926, 0.1406, 0.6645], ["B", 0.4101, 0.5357, 0.665], ["O", 0.3719, 0.2771, 0.5074], ["B", 0.1658, 0.7767, 0.4784], ["O", 0.6845, 0.1928, 0.4283], ["O", 0.5437, 0.4167, 0.9467], ["O", 0.3409, 0.554, 0.4799], ["B", 0.6457, 0.7156, 0.9348], ["O", 0.1553, 0.5149, 0.5955], ["O", 0.5029, 0.9229, 0.7745], ["B", 0.9708, 0.6651, 0.867], ["O", 0.7091, 0.0651, 0.483], ["O", 0.533, 0.1824, 0.8093], ["B", 0.4318, 0.8436, 0.7539], ["O", 0.2435, 0.4156, 0.9669], ["O", 0.64, 0.9957, 0.8214], ["O", 0.2431, 0.7059, 0.6197], ["O", 0.2884, 0.2627, 0.4429], ["O", 0.8366, 0.1536, 0.9137], ["B", 0.8742, 0.7243, 0.932], ["O", 0.9786, 0.9371, 0.433], ["O", 0.7578, 0.753, 0.6574], ["O", 0.232, 0.7224, 0.5077], ["O", 0.5452, 0.0284, 0.4388], ["O", 0.0661, 0.934, 0.8481], ["O", 0.0787, 0.8603, 0.4899], ["B", 0.8713, 0.5325, 0.5888], ["O", 0.66, 0.7247, 0.5048], ["O", 0.9664, 0.0006, 0.5802], ["O", 0.7081, 0.8395, 0.7778], ["O", 0.3304, 0.5151, 0.6353], ["B", 0.4225, 0.2439, 0.8106], ["O", 0.3193, 0.8837, 0.9106], ["B", 0.1964, 0.0204, 0.6486], ["O", 0.4112, 0.5455, 0.8138], ["B", 0.2798, 0.9991, 0.9196], ["B", 0.6921, 0.0787, 0.5225], ["O", 0.9663, 0.1218, 0.8583], ["O", 0.9533, 0.4508, 0.5101], ["O", 0.3769, 0.8772, 0.4125], ["B", 0.1662, 0.3341, 0.9472], ["O", 0.0832, 0.3124, 0.5772], ["O", 0.4055, 0.3418, 0.7871], ["B", 0.2255, 0.8488, 0.7228], ["B", 0.8568, 0.0341, 0.9253], ["B", 0.5559, 0.657, 0.5054], ["O", 0.012, 0.278, 0.4741], ["O", 0.6568, 0.9388, 0.6438], ["B", 0.3741, 0.5257, 0.8512], ["B", 0.5307, 0.1436, 0.5702], ["O", 0.2402, 0.9172, 0.6309], ["O", 0.6276, 0.2936, 0.6933], ["O", 0.187, 0.171, 0.4976], ["B", 0.5712, 0.0267, 0.6369], ["O", 0.8909, 0.1697, 0.6601], ["B", 0.5473, 0.0761, 0.8304], ["B", 0.8812, 0.0819, 0.5661], ["O", 0.0249, 0.4776, 0.4449], ["O", 0.1245, 0.1162, 0.4105], ["B", 0.3572, 0.1141, 0.8626]]}, "structure_after_r2scan": {"lattice_angstrom": [[10.88, 0.0, 0.0], [0.0, 10.88, 0.0], [0.0, 0.0, 34.132]], "sites_fractional": [["Si", 0.0245, 0.0206, 0.3944], ["Si", 0.2313, 0.225, 0.3972], ["Si", 0.973, 0.4638, 0.3989], ["Si", 0.2695, 0.7881, 0.3998], ["Si", 0.4865, 0.9805, 0.397], ["Si", 0.7614, 0.2648, 0.3944], ["Si", 0.5212, 0.5182, 0.3952], ["Si", 0.727, 0.728, 0.3979], ["Si", 0.1242, 0.3713, 0.3596], ["Si", 0.3778, 0.1238, 0.3588], ["Si", 0.1301, 0.8788, 0.3563], ["Si", 0.3684, 0.6288, 0.362], ["Si", 0.6235, 0.3754, 0.3562], ["Si", 0.8745, 0.1237, 0.3578], ["Si", 0.6262, 0.8724, 0.3582], ["Si", 0.8792, 0.6233, 0.3618], ["Si", 0.0004, 0.2491, 0.3182], ["Si", 0.2536, 0.003, 0.3172], ["Si", 0.0005, 0.7485, 0.3197], ["Si", 0.2486, 0.5011, 0.3203], ["Si", 0.4987, 0.2492, 0.3182], ["Si", 0.7496, 0.9986, 0.3186], ["Si", 0.4965, 0.748, 0.3192], ["Si", 0.7531, 0.5029, 0.3187], ["Si", 0.125, 0.125, 0.2789], ["Si", 0.375, 0.375, 0.2789], ["Si", 0.125, 0.625, 0.2789], ["Si", 0.375, 0.875, 0.2789], ["Si", 0.625, 0.125, 0.2789], ["Si", 0.875, 0.375, 0.2789], ["Si", 0.625, 0.625, 0.2789], ["Si", 0.875, 0.875, 0.2789], ["Si", 0.0, 0.0, 0.2391], ["Si", 0.25, 0.25, 0.2391], ["Si", 0.0, 0.5, 0.2391], ["Si", 0.25, 0.75, 0.2391], ["Si", 0.5, 0.0, 0.2391], ["Si", 0.75, 0.25, 0.2391], ["Si", 0.5, 0.5, 0.2391], ["Si", 0.75, 0.75, 0.2391], ["Si", 0.125, 0.375, 0.1992], ["Si", 0.375, 0.125, 0.1992], ["Si", 0.125, 0.875, 0.1992], ["Si", 0.375, 0.625, 0.1992], ["Si", 0.625, 0.375, 0.1992], ["Si", 0.875, 0.125, 0.1992], ["Si", 0.625, 0.875, 0.1992], ["Si", 0.875, 0.625, 0.1992], ["Si", 0.0, 0.25, 0.1594], ["Si", 0.25, 0.0, 0.1594], ["Si", 0.0, 0.75, 0.1594], ["Si", 0.25, 0.5, 0.1594], ["Si", 0.5, 0.25, 0.1594], ["Si", 0.75, 0.0, 0.1594], ["Si", 0.5, 0.75, 0.1594], ["Si", 0.75, 0.5, 0.1594], ["Si", 0.125, 0.125, 0.1195], ["Si", 0.375, 0.375, 0.1195], ["Si", 0.125, 0.625, 0.1195], ["Si", 0.375, 0.875, 0.1195], ["Si", 0.625, 0.125, 0.1195], ["Si", 0.875, 0.375, 0.1195], ["Si", 0.625, 0.625, 0.1195], ["Si", 0.875, 0.875, 0.1195], ["Si", 0.001, 0.9991, 0.0785], ["Si", 0.252, 0.2483, 0.0809], ["Si", 0.9927, 0.5062, 0.0824], ["Si", 0.2507, 0.7478, 0.0789], ["Si", 0.5028, 0.9988, 0.0801], ["Si", 0.7518, 0.2499, 0.0791], ["Si", 0.5008, 0.4986, 0.0786], ["Si", 0.7492, 0.7521, 0.0788], ["Si", 0.1232, 0.3816, 0.0475], ["Si", 0.3737, 0.1215, 0.041], ["Si", 0.122, 0.8704, 0.0382], ["Si", 0.3789, 0.6239, 0.0377], ["Si", 0.6217, 0.3701, 0.0383], ["Si", 0.8852, 0.1319, 0.0382], ["Si", 0.6327, 0.882, 0.0382], ["Si", 0.8711, 0.6248, 0.0393], ["Si", 0.9943, 0.2879, 0.003], ["Si", 0.2713, 0.9765, 0.0024], ["Si", 0.0199, 0.7203, 0.9999], ["Si", 0.222, 0.5138, 0.0054], ["Si", 0.5163, 0.2192, 0.0007], ["Si", 0.7384, 0.0331, 0.9997], ["Si", 0.4835, 0.7774, 0.0018], ["Si", 0.771, 0.4741, 0.0015], ["O", 0.7223, 0.5161, 0.958], ["B", 0.6451, 0.4526, 0.9333], ["O", 0.8577, 0.8712, 0.6111], ["O", 0.4103, 0.2891, 0.665], ["O", 0.9076, 0.4542, 0.5934], ["B", 0.0279, 0.9782, 0.471], ["O", 0.2864, 0.4017, 0.5547], ["B", 0.8233, 0.7629, 0.6285], ["B", 0.3443, 0.4604, 0.7751], ["B", 0.7768, 0.7314, 0.4778], ["O", 0.75, 0.7594, 0.9506], ["O", 0.2249, 0.1098, 0.8969], ["B", 0.7588, 0.3967, 0.869], ["O", 0.3614, 0.6398, 0.6846], ["O", 0.2745, 0.4803, 0.8574], ["O", 0.639, 0.6592, 0.7285], ["B", 0.9937, 0.1317, 0.6759], ["O", 0.626, 0.1251, 0.9873], ["B", 0.469, 0.5356, 0.4698], ["B", 0.3535, 0.6201, 0.7237], ["B", 0.2872, 0.2562, 0.4773], ["B", 0.0685, 0.1964, 0.4861], ["O", 0.2464, 0.8139, 0.8507], ["B", 0.2515, 0.6163, 0.6062], ["O", 0.0738, 0.2788, 0.9618], ["O", 0.4461, 0.8077, 0.8797], ["O", 0.0561, 0.7296, 0.8665], ["O", 0.4591, 0.5929, 0.8657], ["B", 0.6138, 0.7808, 0.7325], ["O", 0.6189, 0.6928, 0.8982], ["B", 0.89, 0.2448, 0.6964], ["B", 0.9636, 0.9207, 0.5969], ["O", 0.8097, 0.9975, 0.959], ["O", 0.0732, 0.765, 0.6851], ["B", 0.6988, 0.3668, 0.7143], ["O", 0.4751, 0.4633, 0.4373], ["O", 0.1944, 0.7673, 0.4408], ["O", 0.251, 0.2198, 0.8375], ["O", 0.8686, 0.6476, 0.6212], ["O", 0.0661, 0.0443, 0.6604], ["O", 0.501, 0.4837, 0.6668], ["B", 0.9858, 0.0107, 0.8691], ["B", 0.4473, 0.3484, 0.9346], ["O", 0.0667, 0.848, 0.5954], ["B", 0.6385, 0.8459, 0.6633], ["O", 0.001, 0.0911, 0.4868], ["B", 0.1208, 0.8287, 0.8558], ["B", 0.5182, 0.9189, 0.7798], ["B", 0.1792, 0.4311, 0.5728], ["O", 0.4155, 0.2334, 0.5684], ["O", 0.7609, 0.7814, 0.4412], ["O", 0.9652, 0.758, 0.9572], ["B", 0.9175, 0.5979, 0.5165], ["O", 0.6232, 0.6229, 0.4066], ["O", 0.5913, 0.8534, 0.7006], ["O", 0.9012, 0.6294, 0.8324], ["O", 0.8911, 0.6358, 0.5532], ["O", 0.7906, 0.0769, 0.5475], ["O", 0.5971, 0.1777, 0.535], ["O", 0.8802, 0.377, 0.9908], ["B", 0.1788, 0.843, 0.6121], ["B", 0.6479, 0.1023, 0.4513], ["B", 0.3614, 0.696, 0.5023], ["O", 0.2575, 0.1451, 0.6561], ["O", 0.8696, 0.6797, 0.899], ["O", 0.6878, 0.3912, 0.9017], ["B", 0.8751, 0.198, 0.8763], ["B", 0.9642, 0.35, 0.5805], ["O", 0.5754, 0.5701, 0.4886], ["B", 0.6872, 0.5706, 0.7524], ["O", 0.2192, 0.0393, 0.962], ["O", 0.7375, 0.4856, 0.8419], ["O", 0.7533, 0.6051, 0.7843], ["B", 0.5087, 0.3609, 0.6741], ["O", 0.8947, 0.2469, 0.5747], ["O", 0.6677, 0.4512, 0.742], ["O", 0.2323, 0.8827, 0.7239], ["O", 0.8603, 0.3684, 0.4091], ["O", 0.1254, 0.6177, 0.9895], ["B", 0.0082, 0.43, 0.4765], ["O", 0.5316, 0.0576, 0.5879], ["B", 0.5052, 0.6977, 0.8806], ["B", 0.7972, 0.5701, 0.8198], ["O", 0.0181, 0.231, 0.7007], ["B", 0.3266, 0.8449, 0.8797], ["O", 0.8813, 0.6663, 0.4848], ["O", 0.3777, 0.8777, 0.9903], ["O", 0.3816, 0.3494, 0.9007], ["O", 0.5367, 0.7281, 0.9601], ["O", 0.4451, 0.2496, 0.9591], ["O", 0.9343, 0.9674, 0.9036], ["O", 0.3867, 0.0563, 0.8538], ["B", 0.3586, 0.3081, 0.5419], ["O", 0.8199, 0.3303, 0.7133], ["O", 0.3578, 0.7196, 0.7484], ["O", 0.8435, 0.3078, 0.8604], ["O", 0.3366, 0.504, 0.7377], ["O", 0.4705, 0.7407, 0.5168], ["O", 0.4672, 0.0797, 0.6545], ["O", 0.1647, 0.3724, 0.9064], ["B", 0.273, 0.4019, 0.8883], ["B", 0.3808, 0.1698, 0.6577], ["B", 0.4027, 0.5562, 0.6572], ["O", 0.3772, 0.2968, 0.5018], ["B", 0.1818, 0.8072, 0.4788], ["O", 0.6958, 0.2012, 0.4319], ["O", 0.5249, 0.4439, 0.944], ["O", 0.3593, 0.5896, 0.4804], ["B", 0.6371, 0.7272, 0.9362], ["O", 0.1637, 0.5495, 0.5866], ["O", 0.402, 0.9276, 0.7632], ["B", 0.9412, 0.6797, 0.8664], ["O", 0.6992, 0.0682, 0.4858], ["O", 0.4327, 0.186, 0.7999], ["B", 0.3344, 0.8412, 0.7447], ["O", 0.2459, 0.4231, 0.9674], ["O", 0.5433, 0.9997, 0.8091], ["O", 0.2502, 0.7398, 0.6105], ["O", 0.2938, 0.2747, 0.4378], ["O", 0.8285, 0.1577, 0.9117], ["B", 0.8635, 0.7343, 0.935], ["O", 0.9808, 0.9515, 0.4346], ["O", 0.734, 0.7679, 0.6567], ["O", 0.257, 0.7631, 0.5076], ["O", 0.5525, 0.0355, 0.4362], ["O", 0.0701, 0.9426, 0.8492], ["O", 0.0995, 0.8954, 0.4904], ["B", 0.8947, 0.5783, 0.5892], ["O", 0.6866, 0.7474, 0.5056], ["O", 0.9681, 0.0408, 0.5846], ["O", 0.6021, 0.8339, 0.7689], ["O", 0.3491, 0.5505, 0.6215], ["B", 0.3269, 0.2523, 0.8068], ["O", 0.2839, 0.9035, 0.9127], ["B", 0.1879, 0.0444, 0.6486], ["O", 0.4005, 0.5312, 0.803], ["B", 0.2447, 0.0164, 0.9236], ["B", 0.697, 0.1087, 0.5235], ["O", 0.9532, 0.1238, 0.8552], ["O", 0.9807, 0.4902, 0.5107], ["O", 0.3817, 0.8824, 0.4123], ["B", 0.1601, 0.3557, 0.9459], ["O", 0.089, 0.3439, 0.5744], ["O", 0.299, 0.3471, 0.7829], ["B", 0.1509, 0.8198, 0.7038], ["B", 0.8566, 0.0419, 0.9252], ["B", 0.5782, 0.6865, 0.5049], ["O", 0.0126, 0.3051, 0.4777], ["O", 0.5902, 0.9117, 0.6331], ["B", 0.3772, 0.5358, 0.8422], ["B", 0.5148, 0.156, 0.5642], ["O", 0.2333, 0.9428, 0.6305], ["O", 0.6141, 0.3136, 0.6902], ["O", 0.1917, 0.192, 0.4937], ["B", 0.5267, 0.0169, 0.6258], ["O", 0.8653, 0.1445, 0.6715], ["B", 0.4548, 0.0809, 0.8207], ["B", 0.8848, 0.1223, 0.5694], ["O", 0.0276, 0.4943, 0.4426], ["O", 0.1259, 0.1234, 0.4096], ["B", 0.2859, 0.1283, 0.8628]]}, "definitions": "The barrier for holes is the channel's valence edge less the insulator's, and that for electrons is the insulator's conduction edge less the channel's. By our own rule, the glass's valence edge passes over one filled level for every 20 anions, which in oxides usually puts it 0.2 to 0.7 eV under the highest, and with nitrogen can put it further. Its conduction edge passes over up to as many empty levels that are spread over fewer than ten atoms.", "run_times": ["r²SCAN and HSE06 on the channel's crystal in our DFT code (8 atoms): 26 s on 16 vCPUs (Intel Xeon).", "melt, quench and vibrations of the glass with PET-MAD, 6 runs (130 atoms): 1,594 to 1,760 s each on 4 vCPUs (Intel Xeon).", "r²SCAN relaxation of the glass in our DFT code, 6 runs (130 atoms): 505 to 1,236 s each on 16 vCPUs (AMD EPYC, Intel Xeon).", "levels of the glass in our DFT code, once with HSE06 and twice with dielectric-dependent PBE0, 6 runs (130 atoms): 222 to 370 s each on 16 vCPUs (AMD EPYC, Intel Xeon).", "melt and quench of the insulator on the channel with PET-MAD, 10 runs (249 atoms): 623 to 1,571 s each on 16 vCPUs (AMD EPYC, Intel Xeon).", "r²SCAN relaxation of the stack in our DFT code, 10 runs (249 atoms): 131 to 528 s each on 16 vCPUs (AMD EPYC, Intel Xeon)."]}